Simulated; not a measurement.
{"formula": "K2TbTmS4", "space_group": "P2/m", "property": "relaxed structure and formation energy", "method": {"name": "r²SCAN+rVV10", "program": "our DFT code"}, "notes": ["A learned potential took the relaxation's first steps, and DFT finished it. No distortion of lower symmetry was looked for, except any that an order of spins or orbitals brings, so the crystal may be unstable against one.", "The hull is built from a list of measured and predicted phases of these elements, in the same method. Most of those were relaxed by a learned potential and then loosely by DFT, which in a few left the potential's cell as it was.", "A label such as K1 counts that element's sites, in the structure's order.", "The formation energy is relative to bcc K, hcp Tb (taken without spin, though weak 5d moments would lower that metal by about 20 meV per atom in r²SCAN with 4f frozen), hcp Tm (taken without spin, though weak 5d moments would lower that metal by about 25 meV per atom in r²SCAN with 4f frozen) and orthorhombic S₈.", "Our list of phases has no other structure of this formula, so none was compared.", "Tb and Tm are calculated as trivalent, with their 4f electrons held in the core, so those moments and levels are left out. Their PAW files are pslibrary's, regenerated with an added f projector that was set by agreement with VASP.", "Holding 4f in the core leaves false steps in formation energy from one lanthanide to the next. The energy above the hull mostly cancels these steps. A frozen 4f shell overstates the lanthanides' contraction. In our r²SCAN tests against measured cells, insulators' volumes were typically 2% too large with Pr or Nd and 1 to 2% too small with Dy to Tm, against 0.5% too large with Y, La or Lu. Tm's empty 4f level may really lie below the conduction band, and narrow the gap.", "The gap in r²SCAN+rVV10 is usually too narrow, unless a real 4f level lies inside it."], "values": {"formation_energy_eV_per_atom": -2.204, "energy_above_hull_meV_per_atom": 2, "band_gap_eV": 2.62, "gap_is_direct": true, "least_direct_gap_eV": 2.62, "density_g_per_cm3": 4.41, "volume_Å3_per_atom": 25.14, "magnetic_order_without_4f_moments": "none", "dimensions_of_bonding": 3, "is_polar": false, "nearest_neighbours_Å": {"Tm–S": 2.72, "Tb–S": 2.76, "K–S": 3.14}, "neighbours": {"K1": "6 S (4 at 3.17 and 2 at 3.18 Å) [KS₆ octahedron, angles 78 to 102°]", "K2": "6 S at 3.14 Å [KS₆ octahedron, angles 78 to 102°]", "Tb": "6 S at 2.76 Å [TbS₆ octahedron, angles 86 to 94°]", "Tm": "6 S at 2.72 Å [TmS₆ octahedron, angles 86 to 94°]", "S1": "1 Tm at 2.72 Å, 2 Tb at 2.76 Å and 3 K (2 at 3.14 and 1 at 3.18 Å)", "S2": "2 Tm at 2.72 Å, 1 Tb at 2.76 Å and 3 K (1 at 3.14 and 2 at 3.17 Å)"}, "shortest_distances_of_other_pairs_Å": {"K–K": 4.0, "Tb–Tb": 4.0, "Tm–Tm": 4.0, "Tb–Tm": 4.0}, "lowest_mixture_of_other_formulas": [{"formula": "KTbS2", "space_group": "R-3m", "share_of_atoms": 0.5, "formation_energy_eV_per_atom": -2.202, "structure_is_from": "the Materials Project"}, {"formula": "KTmS2", "space_group": "R-3m", "share_of_atoms": 0.5, "formation_energy_eV_per_atom": -2.209}], "energy_above_that_mixture_meV_per_atom": 2}, "structure": {"cell": {"a": 6.926, "b": 3.997, "c": 7.622, "beta": 107.63}, "sites": [["K", "1a", 0, 0, 0], ["K", "1e", 0.5, 0.5, 0], ["Tb", "1f", 0, 0.5, 0.5], ["Tm", "1g", 0.5, 0, 0.5], ["S", "2m", 0.239, 0, 0.7042], ["S", "2n", 0.27, 0.5, 0.2977]], "relaxed_in": "r²SCAN+rVV10", "before_relaxation": {"source": "a calculated one from the Alexandria database", "space_group": "P2/m", "cell": {"a": 6.99, "b": 4.035, "c": 7.723, "beta": 107.54}, "sites": [["K", "1a", 0, 0, 0], ["K", "1e", 0.5, 0.5, 0], ["Tb", "1f", 0, 0.5, 0.5], ["Tm", "1g", 0.5, 0, 0.5], ["S", "2m", 0.2377, 0, 0.7017], ["S", "2n", 0.2706, 0.5, 0.3]]}}, "notes_on_the_results": {"notes": ["Through its 6 S, Tb shares edges with 2 Tb and 4 Tm. Through its 6 S, Tm shares edges with 4 Tb and 2 Tm. That count leaves out K.", "No moments survive from a start with parallel spins.", "The band gap is direct, at Γ. The conduction bands are as low at the zone-boundary point k = (0.5, 0.5, −0.5), to within 0.01 eV. Here k is in the reciprocal axes of the conventional cell."], "on_the_method": {"known_error": "On compounds with a large volume per atom in our tests, it missed measured formation enthalpies by 0.06 eV per atom and volumes by 1.7% on average. Its competing phases and elements may have used any of our builds. Put on one zero, their energies agreed within 0.13 meV per atom in nine of ten, but about one magnetic run in fifty ended in another state."}}, "run_times": {"relaxation_and_ground_state": ["The learned potential PET-OMat, first guess at the structure, which DFT may not use (8 atoms): 9 s on 4 vCPUs (AMD EPYC).", "Our DFT code, r²SCAN+rVV10 single point, 2 runs (8 atoms): 6 s (50 k-points, spin-polarised) and 9 s (200 k-points) on 4 vCPUs (AMD EPYC).", "Our DFT code, r²SCAN+rVV10 relaxation (8 atoms, 50 k-points, 5 steps): 10 s on 4 vCPUs (Intel Xeon).", "Our DFT code, r²SCAN+rVV10 single point with band energies (8 atoms, 50 k-points, bands at 116 k-points): 9 s on 16 vCPUs (Intel Xeon).", "Our DFT code, r²SCAN+rVV10 single point with band energies (8 atoms, 50 k-points, bands at 10 k-points): 6 s on 4 vCPUs (Intel Xeon).", "Together these used 5.1 vCPU-minutes."]}}